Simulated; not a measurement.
{"material": "amorphous Ga₀.₉Sc₀.₁O₁.₅ on 4H-SiC", "family": "amorphous insulators on GaN and silicon carbide", "design": {"channel": "4H-SiC", "host": "Ga", "guest": "Sc", "share": 0.1, "nitrogen": 0}, "what": "one cell of amorphous Ga₀.₉Sc₀.₁O₁.₅", "formula": "Ga45Sc5O75", "method": "Quenched from the melt with the learned potential PET-MAD, which also gave the vibrations, and relaxed with its cell in r²SCAN (our DFT code). The gap with vibrations is from one snapshot, so its difference from the gap at rest is noisy. A gap is at Γ. It passes over one filled level for every 20 anions, and up to as many empty ones that are spread over fewer than ten atoms. The optical permittivity is from r²SCAN in VASP.", "check_against_measurements": {"summary": "Barriers for holes were compared with 18 photoemission values from three groups, mostly of simple oxides on GaN. A change of insulator within one group's values was 0.63 eV off, against 1.03 eV for predicting no change, but among the metal oxides alone it was hardly better than predicting no change. Barriers for electrons failed the same check (1.6 eV off, no better than no change), and oxynitrides, the interface's own dipole and the other properties are unchecked.", "properties": {"barrier for holes": {"bar": "missed, with an error in a change of 0.63 eV, where 0.5 was allowed and predicting no change gives 1.03", "least_change_taken_as_resolved": "0.65 eV"}}, "failed": {"barrier for electrons": "an error in a change of 1.63 eV, against a bar of 0.50 and 1.60 for predicting no change"}}, "known_limit": "Against 12 measured cases on GaN and SiC, ten of this method's conduction edges were within about 0.8 eV, as often high as low. MgO's was about 3 eV too low, and that of an oxide of Al and Ti 1.5 eV too high. So a change in the barrier for electrons between insulators was no better than predicting none.", "caveats": ["By our own rule, a cell is partly crystallised if its cations' strongest Bragg peak is over half a perfect crystal's. Glassy ones have 0.15 to 0.4 of it, and some lie between.", "The hybrid's gaps of these glasses can miss those of real films by about 2 eV either way. Silica's is 9.9 eV against a measured 8.9 (Afanas'ev and Stesmans, 2000), and MgO's barriers on GaN are 2.3 eV for holes and 0.1 for electrons, against a measured 1.2 and 2.8 (Supardan and colleagues, 2019)."], "quench_ps": 14.4, "partly_crystallised": false, "density_g_cm3": 4.853, "optical_permittivity_zz": 3.475, "gap_ev": {"r2scan": 2.883, "hse06": 4.037, "dielectric_dependent_pbe0": 5.157, "dielectric_dependent_pbe0_with_vibrations": 4.758}, "cations": {"Ga": {"anions_around": 4.4, "median_bond_angstrom": 1.884}, "Sc": {"anions_around": 5.8, "median_bond_angstrom": 2.096}}, "largest_force_left_ev_angstrom": 0.035, "structure_from_learned_potential": {"lattice_angstrom": [[11.629, 0.0, 0.0], [0.0, 11.629, 0.0], [0.0, 0.0, 11.629]], "sites_fractional": [["O", 0.7424, 0.4883, 0.3721], ["O", 0.2188, 0.9497, 0.36], ["Sc", 0.3824, 0.9872, 0.0017], ["O", 0.2862, 0.8992, 0.6999], ["Ga", 0.9103, 0.1962, 0.8323], ["O", 0.724, 0.8861, 0.5546], ["O", 0.7296, 0.251, 0.1963], ["Ga", 0.4458, 0.0343, 0.2847], ["Ga", 0.0587, 0.9715, 0.4122], ["O", 0.9898, 0.4727, 0.3053], ["O", 0.8853, 0.0405, 0.8307], ["O", 0.2742, 0.5695, 0.8999], ["Ga", 0.2426, 0.5812, 0.4905], ["Ga", 0.9697, 0.982, 0.6846], ["O", 0.8876, 0.6939, 0.274], ["Ga", 0.4329, 0.8469, 0.7276], ["O", 0.8736, 0.0614, 0.5867], ["Sc", 0.2378, 0.1463, 0.427], ["O", 0.4587, 0.141, 0.9697], ["Ga", 0.212, 0.9178, 0.1815], ["O", 0.5825, 0.318, 0.3629], ["O", 0.4726, 0.8769, 0.3241], ["O", 0.6542, 0.0444, 0.7517], ["Ga", 0.1804, 0.8167, 0.6136], ["O", 0.052, 0.2538, 0.8023], ["O", 0.4141, 0.1257, 0.4081], ["Ga", 0.7146, 0.5452, 0.5371], ["O", 0.4176, 0.1545, 0.7162], ["O", 0.762, 0.4567, 0.8325], ["O", 0.2574, 0.0909, 0.8771], ["O", 0.2625, 0.4995, 0.1596], ["Ga", 0.9784, 0.4542, 0.1484], ["Ga", 0.1032, 0.3579, 0.6731], ["O", 0.5713, 0.3294, 0.0563], ["O", 0.058, 0.4379, 0.0057], ["O", 0.5026, 0.8499, 0.0653], ["Ga", 0.3242, 0.8237, 0.375], ["Ga", 0.7429, 0.332, 0.3401], ["O", 0.6975, 0.8416, 0.8688], ["O", 0.3349, 0.0252, 0.173], ["Ga", 0.7623, 0.6587, 0.0743], ["O", 0.6543, 0.1492, 0.5193], ["Ga", 0.8354, 0.4179, 0.6909], ["Sc", 0.0312, 0.2987, 0.3609], ["O", 0.8549, 0.2612, 0.9705], ["O", 0.8946, 0.6545, 0.8573], ["Ga", 0.0168, 0.7746, 0.0641], ["O", 0.8423, 0.2608, 0.701], ["Ga", 0.6914, 0.248, 0.9854], ["O", 0.4589, 0.7123, 0.8161], ["Ga", 0.7472, 0.6353, 0.3192], ["O", 0.0859, 0.6414, 0.1044], ["Ga", 0.742, 0.9912, 0.8742], ["Ga", 0.0131, 0.585, 0.6206], ["O", 0.2262, 0.9134, 0.0185], ["O", 0.5622, 0.1074, 0.2099], ["O", 0.4662, 0.4277, 0.7868], ["O", 0.239, 0.3354, 0.7524], ["O", 0.1549, 0.6264, 0.354], ["O", 0.857, 0.7859, 0.0737], ["O", 0.1308, 0.4961, 0.5632], ["Ga", 0.7428, 0.6917, 0.8199], ["Ga", 0.5267, 0.1149, 0.8215], ["O", 0.7465, 0.7026, 0.463], ["O", 0.1058, 0.7028, 0.7032], ["O", 0.034, 0.8465, 0.9239], ["Ga", 0.5757, 0.8264, 0.2042], ["Ga", 0.1768, 0.2294, 0.8964], ["O", 0.2081, 0.3064, 0.355], ["O", 0.2713, 0.3216, 0.9879], ["O", 0.849, 0.5225, 0.0748], ["Ga", 0.9942, 0.7639, 0.7981], ["Sc", 0.8771, 0.8847, 0.2257], ["O", 0.9019, 0.8358, 0.6891], ["Ga", 0.6214, 0.3973, 0.7742], ["Ga", 0.2552, 0.0589, 0.7167], ["Ga", 0.9491, 0.1772, 0.0915], ["O", 0.4452, 0.3352, 0.556], ["O", 0.625, 0.253, 0.8393], ["O", 0.87, 0.5173, 0.5754], ["O", 0.0692, 0.1293, 0.9971], ["Sc", 0.9175, 0.4868, 0.9112], ["O", 0.228, 0.1377, 0.5875], ["O", 0.4029, 0.3016, 0.1945], ["Ga", 0.8653, 0.8102, 0.519], ["Ga", 0.8953, 0.2133, 0.5566], ["O", 0.2876, 0.7745, 0.2244], ["Ga", 0.6212, 0.7575, 0.5665], ["Ga", 0.5624, 0.27, 0.2112], ["O", 0.0777, 0.9243, 0.5619], ["O", 0.8594, 0.2644, 0.4135], ["O", 0.6904, 0.6608, 0.6784], ["Ga", 0.2059, 0.6413, 0.2059], ["O", 0.0688, 0.1224, 0.3745], ["O", 0.8746, 0.056, 0.1609], ["O", 0.9844, 0.6956, 0.5034], ["O", 0.4942, 0.841, 0.588], ["O", 0.3521, 0.5573, 0.626], ["O", 0.0341, 0.2889, 0.5489], ["O", 0.695, 0.0832, 0.0006], ["O", 0.5664, 0.5983, 0.4988], ["Ga", 0.9971, 0.6211, 0.3623], ["Ga", 0.119, 0.9894, 0.9259], ["Ga", 0.7077, 0.0326, 0.602], ["O", 0.0543, 0.8826, 0.1807], ["Ga", 0.3081, 0.3994, 0.2792], ["O", 0.9861, 0.2951, 0.1856], ["O", 0.919, 0.9008, 0.3934], ["O", 0.2732, 0.745, 0.5028], ["O", 0.7024, 0.9196, 0.222], ["O", 0.4734, 0.9396, 0.8535], ["O", 0.6535, 0.6821, 0.1997], ["O", 0.9951, 0.4676, 0.7462], ["Ga", 0.5542, 0.7853, 0.9299], ["Ga", 0.4168, 0.2789, 0.0327], ["O", 0.0993, 0.006, 0.7671], ["O", 0.656, 0.6517, 0.9543], ["Ga", 0.7142, 0.073, 0.1658], ["Ga", 0.3821, 0.3088, 0.7004], ["Ga", 0.4568, 0.4919, 0.5207], ["Ga", 0.2142, 0.4747, 0.0035], ["Ga", 0.5254, 0.2185, 0.4777], ["Ga", 0.378, 0.5696, 0.7856], ["O", 0.6765, 0.4122, 0.6249], ["O", 0.3534, 0.5046, 0.3955]]}, "structure_after_r2scan": {"lattice_angstrom": [[11.774, -0.03, 0.111], [-0.03, 11.444, 0.022], [0.111, 0.022, 11.587]], "sites_fractional": [["O", 0.745, 0.486, 0.3716], ["O", 0.216, 0.9494, 0.3584], ["Sc", 0.3808, 0.9853, 0.0013], ["O", 0.288, 0.8984, 0.6997], ["Ga", 0.914, 0.195, 0.8322], ["O", 0.7254, 0.8835, 0.561], ["O", 0.7295, 0.2509, 0.1968], ["Ga", 0.4432, 0.0366, 0.2811], ["Ga", 0.0577, 0.9701, 0.4118], ["O", 0.9908, 0.4758, 0.307], ["O", 0.8863, 0.0378, 0.8316], ["O", 0.2753, 0.5738, 0.9003], ["Ga", 0.2433, 0.5815, 0.492], ["Ga", 0.9705, 0.9802, 0.6859], ["O", 0.8902, 0.6975, 0.2758], ["Ga", 0.4334, 0.8472, 0.7264], ["O", 0.8744, 0.0587, 0.5875], ["Sc", 0.235, 0.1494, 0.4277], ["O", 0.4572, 0.1407, 0.969], ["Ga", 0.2091, 0.9195, 0.1822], ["O", 0.5833, 0.3184, 0.3627], ["O", 0.4692, 0.8771, 0.3212], ["O", 0.6562, 0.0458, 0.7518], ["Ga", 0.1798, 0.8181, 0.6162], ["O", 0.0546, 0.2525, 0.8022], ["O", 0.4095, 0.1273, 0.4063], ["Ga", 0.7158, 0.5417, 0.5347], ["O", 0.4189, 0.1528, 0.7155], ["O", 0.7579, 0.4573, 0.8319], ["O", 0.2562, 0.0901, 0.8767], ["O", 0.2612, 0.4998, 0.1573], ["Ga", 0.9847, 0.467, 0.1478], ["Ga", 0.1049, 0.3572, 0.673], ["O", 0.5733, 0.3309, 0.0542], ["O", 0.0601, 0.4405, 0.0006], ["O", 0.5046, 0.849, 0.0655], ["Ga", 0.322, 0.8241, 0.372], ["Ga", 0.7436, 0.3273, 0.342], ["O", 0.6972, 0.8392, 0.8681], ["O", 0.3329, 0.0279, 0.1719], ["Ga", 0.7613, 0.6582, 0.0723], ["O", 0.6499, 0.1433, 0.5126], ["Ga", 0.8333, 0.4166, 0.6907], ["Sc", 0.0316, 0.3021, 0.3574], ["O", 0.8559, 0.2684, 0.9671], ["O", 0.8915, 0.65, 0.8606], ["Ga", 0.012, 0.7713, 0.0691], ["O", 0.8454, 0.2579, 0.7016], ["Ga", 0.6924, 0.251, 0.9797], ["O", 0.4609, 0.7109, 0.8154], ["Ga", 0.7511, 0.6353, 0.3182], ["O", 0.0763, 0.6359, 0.1181], ["Ga", 0.742, 0.9909, 0.8729], ["Ga", 0.012, 0.5837, 0.6211], ["O", 0.2249, 0.9129, 0.0197], ["O", 0.5606, 0.1091, 0.2066], ["O", 0.4651, 0.4274, 0.7859], ["O", 0.2391, 0.3386, 0.7537], ["O", 0.1556, 0.6267, 0.3573], ["O", 0.855, 0.788, 0.0755], ["O", 0.1318, 0.4958, 0.5656], ["Ga", 0.7426, 0.6856, 0.8202], ["Ga", 0.5265, 0.1135, 0.8201], ["O", 0.7486, 0.7009, 0.4633], ["O", 0.1038, 0.7018, 0.7044], ["O", 0.0371, 0.8403, 0.9275], ["Ga", 0.5767, 0.8267, 0.2043], ["Ga", 0.1775, 0.2307, 0.8962], ["O", 0.2074, 0.3092, 0.3533], ["O", 0.2738, 0.3203, 0.9886], ["O", 0.8508, 0.5233, 0.0756], ["Ga", 0.9919, 0.7604, 0.8018], ["Sc", 0.8753, 0.8883, 0.2286], ["O", 0.902, 0.8325, 0.6924], ["Ga", 0.6188, 0.3996, 0.7719], ["Ga", 0.2555, 0.0593, 0.7165], ["Ga", 0.9493, 0.1818, 0.0913], ["O", 0.4442, 0.3351, 0.5547], ["O", 0.6229, 0.2536, 0.8374], ["O", 0.87, 0.5174, 0.5749], ["O", 0.0678, 0.1295, 0.997], ["Sc", 0.9141, 0.4762, 0.9126], ["O", 0.2297, 0.1451, 0.5906], ["O", 0.4059, 0.3051, 0.1944], ["Ga", 0.864, 0.8091, 0.522], ["Ga", 0.9008, 0.212, 0.5557], ["O", 0.2856, 0.775, 0.2217], ["Ga", 0.6219, 0.7545, 0.5683], ["Ga", 0.5639, 0.2744, 0.2099], ["O", 0.0797, 0.9266, 0.5623], ["O", 0.8616, 0.2638, 0.4137], ["O", 0.6878, 0.6553, 0.6802], ["Ga", 0.204, 0.6407, 0.2073], ["O", 0.0695, 0.1232, 0.3739], ["O", 0.8731, 0.0591, 0.1599], ["O", 0.9849, 0.698, 0.5054], ["O", 0.4965, 0.8398, 0.5866], ["O", 0.3521, 0.558, 0.625], ["O", 0.0371, 0.2882, 0.5476], ["O", 0.6972, 0.0851, 0.9996], ["O", 0.5687, 0.5973, 0.4992], ["Ga", 0.9985, 0.6252, 0.3639], ["Ga", 0.1192, 0.9873, 0.9266], ["Ga", 0.7094, 0.034, 0.6014], ["O", 0.0524, 0.8823, 0.1828], ["Ga", 0.3095, 0.4019, 0.2779], ["O", 0.9884, 0.3012, 0.1828], ["O", 0.9176, 0.903, 0.3961], ["O", 0.2727, 0.7472, 0.5034], ["O", 0.7015, 0.9214, 0.2252], ["O", 0.4737, 0.94, 0.8523], ["O", 0.6561, 0.6816, 0.2016], ["O", 0.9916, 0.4656, 0.7458], ["Ga", 0.5547, 0.7828, 0.9289], ["Ga", 0.4187, 0.2801, 0.033], ["O", 0.0995, 0.002, 0.7673], ["O", 0.6546, 0.6475, 0.9564], ["Ga", 0.7136, 0.0759, 0.1655], ["Ga", 0.3802, 0.3077, 0.6999], ["Ga", 0.4561, 0.4934, 0.5177], ["Ga", 0.2152, 0.4733, 0.001], ["Ga", 0.5226, 0.216, 0.4767], ["Ga", 0.3782, 0.5695, 0.7845], ["O", 0.6781, 0.407, 0.6232], ["O", 0.3547, 0.5077, 0.3938]]}, "run_times": ["r²SCAN and HSE06 on the channel's crystal in our DFT code (8 atoms): 8 s on 16 vCPUs (Intel Xeon).", "melt, quench and vibrations of the glass with PET-MAD, 6 runs (125 atoms): 2,678 to 3,683 s each on 4 vCPUs (AMD EPYC).", "r²SCAN relaxation of the glass in our DFT code, 6 runs (125 atoms): 161 to 437 s each on 16 vCPUs (AMD EPYC, Intel Xeon).", "levels of the glass in our DFT code, once with HSE06 and twice with dielectric-dependent PBE0, 6 runs (125 atoms): 468 to 979 s each on 16 vCPUs (AMD EPYC, Intel Xeon).", "melt and quench of the insulator on the channel with PET-MAD, 10 runs (295 atoms): 1,251 to 1,801 s each on 16 vCPUs (AMD EPYC, Intel Xeon).", "r²SCAN relaxation of the stack in our DFT code, 10 runs (391 atoms): 218 to 850 s each on 16 vCPUs (Intel Xeon)."]}